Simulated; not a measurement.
{"series": "infrared bands: on several surfaces: SiMe₃Cl binds at X–H and loses Me as CH₄", "what_changes": "the surface", "about": "These values are gathered from the members' own records, and the series may have further members that aren't given here. A pair of members is compared in the methods that have both. The methods disagree on it if two put it in opposite orders, each by more than any stated margin, and it's otherwise too close to tell if one is within that margin. Signs are counted likewise. A percentage is null where the mean size is within the margin. Agreement between methods doesn't show that they're right.", "quantities": [{"quantity": "the harmonic wavenumber of the mean C–H stretch of CH₃ on M, after the step, in cm⁻¹", "methods_and_checks": ["Plane-wave PAW DFT on slabs in VASP 6.6.1, with each method's force constants at its own minimum, for the atoms around the named group alone. In the quantity's name, M stands for an added group's central atom, A for one of the face's own atoms other than C, N, O or a chalcogen, and Hal for a halogen. A mean is over r²SCAN+rVV10's modes of that motion, by our code's assignment, whatever their phase or intensity, so neither it nor a highest mode need be where a member's band peaks. The other methods' modes are matched to those. Anharmonicity, which these values lack, lowers a stretch of H by about 4%, or more if it's hydrogen-bonded. Against 27 measured bands of groups on oxides and nitrides, mostly as powders or films, r²SCAN+rVV10's wavenumbers (with anharmonicity for stretches of H, and otherwise harmonic) are a median 1.5% off, or 27 cm⁻¹, with 11 too high. 25 are within 6%, and the worst is 9% off. Of 24 differences of 20 cm⁻¹ or more between like bands, 19 have the right sign, and their median error is 60%. 2 more measured bands couldn't be matched with a calculated one. 1 hadn't finished, and couldn't turn the verdict. That missed our marks, which were a median of 2.5%, nine in ten within 6%, four signs in five, and differences to 50%."], "members": [{"member": "amorphous SiO₂ with 4.1 OH per nm²", "note": "Here it's the mean C–H stretch of CH₃ on Si.", "r²SCAN+rVV10": 3082.0, "rev-vdW-DF2": 2999.0, "PBEsol": 3018.0}, {"member": "α-cristobalite SiO₂(101) with 4.9 single silanols per nm²", "note": "Here it's the mean C–H stretch of CH₃ on Si.", "r²SCAN+rVV10": 3078.0, "rev-vdW-DF2": 2993.0, "PBEsol": 3015.0}, {"member": "β-Si₃N₄(0001) with 6.0 NH₂ and 6.0 NH per nm²", "note": "Here it's the mean C–H stretch of CH₃ on Si.", "r²SCAN+rVV10": 3074.0, "rev-vdW-DF2": 2991.0, "PBEsol": 3010.0, "HSE06-D3(BJ)": 3103.0}], "agreement": {"margin": 10.0, "all methods": {"on_each_member's_sign": {"agree": 3, "disagree": 0}, "on_each_pair's_order": {"agree": 0, "disagree": 0, "too_close_to_tell": 3}}, "rev-vdW-DF2 against r²SCAN+rVV10": {"on_each_member's_sign": {"agree": 3, "disagree": 0}, "on_each_pair's_order": {"agree": 0, "disagree": 0, "too_close_to_tell": 3}, "mean_difference": -83.7, "mean_absolute_difference_as_percent_of_the_mean_size": 2.7, "mean_absolute_difference_in_changes_between_members_as_percent_of_their_mean_size": null}, "PBEsol against r²SCAN+rVV10": {"on_each_member's_sign": {"agree": 3, "disagree": 0}, "on_each_pair's_order": {"agree": 0, "disagree": 0, "too_close_to_tell": 3}, "mean_difference": -63.7, "mean_absolute_difference_as_percent_of_the_mean_size": 2.1, "mean_absolute_difference_in_changes_between_members_as_percent_of_their_mean_size": null}}}, {"quantity": "the harmonic wavenumber of the highest heavy-atom stretch of O on A and M, after the step, in cm⁻¹", "methods_and_checks": ["Plane-wave PAW DFT on slabs in VASP 6.6.1, with each method's force constants at its own minimum, for the atoms around the named group alone. In the quantity's name, M stands for an added group's central atom, A for one of the face's own atoms other than C, N, O or a chalcogen, and Hal for a halogen. A mean is over r²SCAN+rVV10's modes of that motion, by our code's assignment, whatever their phase or intensity, so neither it nor a highest mode need be where a member's band peaks. The other methods' modes are matched to those. Anharmonicity, which these values lack, lowers a stretch of H by about 4%, or more if it's hydrogen-bonded. Against 27 measured bands of groups on oxides and nitrides, mostly as powders or films, r²SCAN+rVV10's wavenumbers (with anharmonicity for stretches of H, and otherwise harmonic) are a median 1.5% off, or 27 cm⁻¹, with 11 too high. 25 are within 6%, and the worst is 9% off. Of 24 differences of 20 cm⁻¹ or more between like bands, 19 have the right sign, and their median error is 60%. 2 more measured bands couldn't be matched with a calculated one. 1 hadn't finished, and couldn't turn the verdict. That missed our marks, which were a median of 2.5%, nine in ten within 6%, four signs in five, and differences to 50%."], "members": [{"member": "amorphous SiO₂ with 4.1 OH per nm²", "note": "Here it's the highest heavy-atom stretch of O on two Si.", "r²SCAN+rVV10": 1146.0, "rev-vdW-DF2": 1103.0, "PBEsol": 1118.0}, {"member": "α-cristobalite SiO₂(101) with 4.9 single silanols per nm²", "note": "Here it's the highest heavy-atom stretch of O on two Si.", "r²SCAN+rVV10": 1120.0, "rev-vdW-DF2": 1076.0, "PBEsol": 1104.0}], "agreement": {"margin": 10.0, "all methods": {"on_each_member's_sign": {"agree": 2, "disagree": 0}, "on_each_pair's_order": {"agree": 1, "disagree": 0}}, "rev-vdW-DF2 against r²SCAN+rVV10": {"on_each_member's_sign": {"agree": 2, "disagree": 0}, "on_each_pair's_order": {"agree": 1, "disagree": 0}, "mean_difference": -43.5, "mean_absolute_difference_as_percent_of_the_mean_size": 3.8, "mean_absolute_difference_in_changes_between_members_as_percent_of_their_mean_size": 3.8}, "PBEsol against r²SCAN+rVV10": {"on_each_member's_sign": {"agree": 2, "disagree": 0}, "on_each_pair's_order": {"agree": 1, "disagree": 0}, "mean_difference": -22.0, "mean_absolute_difference_as_percent_of_the_mean_size": 1.9, "mean_absolute_difference_in_changes_between_members_as_percent_of_their_mean_size": 46.2}}}, {"quantity": "the harmonic wavenumber of the highest heavy-atom stretch of CH₃ on M, after the step, in cm⁻¹", "methods_and_checks": ["Plane-wave PAW DFT on slabs in VASP 6.6.1, with each method's force constants at its own minimum, for the atoms around the named group alone. In the quantity's name, M stands for an added group's central atom, A for one of the face's own atoms other than C, N, O or a chalcogen, and Hal for a halogen. A mean is over r²SCAN+rVV10's modes of that motion, by our code's assignment, whatever their phase or intensity, so neither it nor a highest mode need be where a member's band peaks. The other methods' modes are matched to those. Anharmonicity, which these values lack, lowers a stretch of H by about 4%, or more if it's hydrogen-bonded. Against 27 measured bands of groups on oxides and nitrides, mostly as powders or films, r²SCAN+rVV10's wavenumbers (with anharmonicity for stretches of H, and otherwise harmonic) are a median 1.5% off, or 27 cm⁻¹, with 11 too high. 25 are within 6%, and the worst is 9% off. Of 24 differences of 20 cm⁻¹ or more between like bands, 19 have the right sign, and their median error is 60%. 2 more measured bands couldn't be matched with a calculated one. 1 hadn't finished, and couldn't turn the verdict. That missed our marks, which were a median of 2.5%, nine in ten within 6%, four signs in five, and differences to 50%."], "members": [{"member": "amorphous SiO₂ with 4.1 OH per nm²", "note": "Here it's the highest heavy-atom stretch of CH₃ on Si.", "r²SCAN+rVV10": 815.0, "rev-vdW-DF2": 795.0, "PBEsol": 798.0}, {"member": "α-cristobalite SiO₂(101) with 4.9 single silanols per nm²", "note": "Here it's the highest heavy-atom stretch of CH₃ on Si.", "r²SCAN+rVV10": 819.0, "rev-vdW-DF2": 799.0, "PBEsol": 801.0}], "agreement": {"margin": 10.0, "all methods": {"on_each_member's_sign": {"agree": 2, "disagree": 0}, "on_each_pair's_order": {"agree": 0, "disagree": 0, "too_close_to_tell": 1}}, "rev-vdW-DF2 against r²SCAN+rVV10": {"on_each_member's_sign": {"agree": 2, "disagree": 0}, "on_each_pair's_order": {"agree": 0, "disagree": 0, "too_close_to_tell": 1}, "mean_difference": -20.0, "mean_absolute_difference_as_percent_of_the_mean_size": 2.4, "mean_absolute_difference_in_changes_between_members_as_percent_of_their_mean_size": null}, "PBEsol against r²SCAN+rVV10": {"on_each_member's_sign": {"agree": 2, "disagree": 0}, "on_each_pair's_order": {"agree": 0, "disagree": 0, "too_close_to_tell": 1}, "mean_difference": -17.5, "mean_absolute_difference_as_percent_of_the_mean_size": 2.1, "mean_absolute_difference_in_changes_between_members_as_percent_of_their_mean_size": null}}}, {"quantity": "the harmonic wavenumber of the mean umbrella of CH₃ on M, after the step, in cm⁻¹", "methods_and_checks": ["Plane-wave PAW DFT on slabs in VASP 6.6.1, with each method's force constants at its own minimum, for the atoms around the named group alone. In the quantity's name, M stands for an added group's central atom, A for one of the face's own atoms other than C, N, O or a chalcogen, and Hal for a halogen. A mean is over r²SCAN+rVV10's modes of that motion, by our code's assignment, whatever their phase or intensity, so neither it nor a highest mode need be where a member's band peaks. The other methods' modes are matched to those. Anharmonicity, which these values lack, lowers a stretch of H by about 4%, or more if it's hydrogen-bonded. Against 27 measured bands of groups on oxides and nitrides, mostly as powders or films, r²SCAN+rVV10's wavenumbers (with anharmonicity for stretches of H, and otherwise harmonic) are a median 1.5% off, or 27 cm⁻¹, with 11 too high. 25 are within 6%, and the worst is 9% off. Of 24 differences of 20 cm⁻¹ or more between like bands, 19 have the right sign, and their median error is 60%. 2 more measured bands couldn't be matched with a calculated one. 1 hadn't finished, and couldn't turn the verdict. That missed our marks, which were a median of 2.5%, nine in ten within 6%, four signs in five, and differences to 50%."], "members": [{"member": "amorphous SiO₂ with 4.1 OH per nm²", "note": "Here it's the mean umbrella of CH₃ on Si.", "r²SCAN+rVV10": 1278.0, "rev-vdW-DF2": 1249.0, "PBEsol": 1223.0}, {"member": "α-cristobalite SiO₂(101) with 4.9 single silanols per nm²", "note": "Here it's the mean umbrella of CH₃ on Si.", "r²SCAN+rVV10": 1280.0, "rev-vdW-DF2": 1251.0, "PBEsol": 1223.0}, {"member": "β-Si₃N₄(0001) with 6.0 NH₂ and 6.0 NH per nm²", "note": "Here it's the mean umbrella of CH₃ on Si.", "r²SCAN+rVV10": 1264.0, "rev-vdW-DF2": 1236.0, "PBEsol": 1206.0, "HSE06-D3(BJ)": 1273.0}], "agreement": {"margin": 10.0, "all methods": {"on_each_member's_sign": {"agree": 3, "disagree": 0}, "on_each_pair's_order": {"agree": 2, "disagree": 0, "too_close_to_tell": 1}}, "rev-vdW-DF2 against r²SCAN+rVV10": {"on_each_member's_sign": {"agree": 3, "disagree": 0}, "on_each_pair's_order": {"agree": 2, "disagree": 0, "too_close_to_tell": 1}, "mean_difference": -28.7, "mean_absolute_difference_as_percent_of_the_mean_size": 2.3, "mean_absolute_difference_in_changes_between_members_as_percent_of_their_mean_size": 6.2}, "PBEsol against r²SCAN+rVV10": {"on_each_member's_sign": {"agree": 3, "disagree": 0}, "on_each_pair's_order": {"agree": 2, "disagree": 0, "too_close_to_tell": 1}, "mean_difference": -56.7, "mean_absolute_difference_as_percent_of_the_mean_size": 4.4, "mean_absolute_difference_in_changes_between_members_as_percent_of_their_mean_size": 18.8}}}, {"quantity": "the harmonic wavenumber of the highest heavy-atom stretch of Hal on M, after the step, in cm⁻¹", "methods_and_checks": ["Plane-wave PAW DFT on slabs in VASP 6.6.1, with each method's force constants at its own minimum, for the atoms around the named group alone. In the quantity's name, M stands for an added group's central atom, A for one of the face's own atoms other than C, N, O or a chalcogen, and Hal for a halogen. A mean is over r²SCAN+rVV10's modes of that motion, by our code's assignment, whatever their phase or intensity, so neither it nor a highest mode need be where a member's band peaks. The other methods' modes are matched to those. Anharmonicity, which these values lack, lowers a stretch of H by about 4%, or more if it's hydrogen-bonded. Against 27 measured bands of groups on oxides and nitrides, mostly as powders or films, r²SCAN+rVV10's wavenumbers (with anharmonicity for stretches of H, and otherwise harmonic) are a median 1.5% off, or 27 cm⁻¹, with 11 too high. 25 are within 6%, and the worst is 9% off. Of 24 differences of 20 cm⁻¹ or more between like bands, 19 have the right sign, and their median error is 60%. 2 more measured bands couldn't be matched with a calculated one. 1 hadn't finished, and couldn't turn the verdict. That missed our marks, which were a median of 2.5%, nine in ten within 6%, four signs in five, and differences to 50%."], "members": [{"member": "amorphous SiO₂ with 4.1 OH per nm²", "note": "Here it's the highest heavy-atom stretch of Cl on Si.", "r²SCAN+rVV10": 466.0, "rev-vdW-DF2": 446.0, "PBEsol": 451.0}, {"member": "α-cristobalite SiO₂(101) with 4.9 single silanols per nm²", "note": "Here it's the highest heavy-atom stretch of Cl on Si.", "r²SCAN+rVV10": 461.0, "rev-vdW-DF2": 439.0, "PBEsol": 441.0}, {"member": "β-Si₃N₄(0001) with 6.0 NH₂ and 6.0 NH per nm²", "note": "Here it's the highest heavy-atom stretch of Cl on Si.", "r²SCAN+rVV10": 458.0, "rev-vdW-DF2": 446.0, "PBEsol": 445.0, "HSE06-D3(BJ)": 466.0}], "agreement": {"margin": 10.0, "all methods": {"on_each_member's_sign": {"agree": 3, "disagree": 0}, "on_each_pair's_order": {"agree": 0, "disagree": 0, "too_close_to_tell": 3}}, "rev-vdW-DF2 against r²SCAN+rVV10": {"on_each_member's_sign": {"agree": 3, "disagree": 0}, "on_each_pair's_order": {"agree": 0, "disagree": 0, "too_close_to_tell": 3}, "mean_difference": -18.0, "mean_absolute_difference_as_percent_of_the_mean_size": 3.9, "mean_absolute_difference_in_changes_between_members_as_percent_of_their_mean_size": null}, "PBEsol against r²SCAN+rVV10": {"on_each_member's_sign": {"agree": 3, "disagree": 0}, "on_each_pair's_order": {"agree": 0, "disagree": 0, "too_close_to_tell": 3}, "mean_difference": -16.0, "mean_absolute_difference_as_percent_of_the_mean_size": 3.5, "mean_absolute_difference_in_changes_between_members_as_percent_of_their_mean_size": null}}}]}